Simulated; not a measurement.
{"formula": "Mg(BF4)F", "space_group": "C2/c", "property": "orbital make-up of the electronic states", "method": {"name": "r²SCAN, with Löwdin's projections of the states", "program": "our DFT code", "known_error": "In our tests on 61 crystals, our DFT code and VASP agreed within 0.05 eV on a centre and 1 point on a share nine times in ten, but another choice of orbitals often changes a share by 10 to 60% of itself, and typically moves a centre by 0.1 eV, or by 0.3 for an early metal's d and 0.7 for a metal's p."}, "notes": ["Our DFT code projects the states on free atoms' orbitals, made orthogonal by Löwdin's method, and our own script averages over energy, so counts and shares are approximate.", "A shell's centre is the mean energy of the middle 80% of its filled states, over all its element's atoms, and its marks are the means around their 10% and 90% points. Its count includes its share of the bonds, so a formally empty shell has one too.", "What a shell has below the lowest energy that is counted, as in the 2s bands of N, O and F, is left out, so its count can be short.", "Energies are from the valence-band top, and states are counted down to −12 eV. A shell may have gaps between its marks, so its centre is a mean and needn't be a level. Weight in a distant band can pull a mark far out, and the centre too.", "The shares of the highest filled and the lowest empty state are means over any states that are degenerate with them. Those within 0.3 eV can differ, since a flatter band nearby can outweigh that state.", "The remaining notes are on the crystal's structure and ground state.", "The gap of a halide in r²SCAN is typically 25 to 35% too narrow, by our tests."], "caution": "Some of these results are doubtful; see the notes after them.", "structure": {"cell": {"a": 7.327, "b": 7.101, "c": 7.19, "beta": 119.55}, "sites": [["Mg", "4a", 0, 0, 0], ["B", "4e", 0, 0.3886, 0.25], ["F", "4e", 0, 0.9233, 0.25], ["F", "8f", -0.0049, 0.2749, 0.0875], ["F", "8f", 0.1786, 0.5019, 0.3365]], "relaxed_in": "r²SCAN", "starting_structure": "a calculated one from the Alexandria database"}, "values": {"filled_shells": {"B 2p": {"electrons_per_atom": 0.8, "centre_eV": -5.46, "lower_mark_eV": -5.8, "upper_mark_eV": -4.0}, "F 2p": {"electrons_per_atom": 5.6, "centre_eV": -2.59, "lower_mark_eV": -5.9, "upper_mark_eV": -0.3}}, "shares_within_0.3_eV_of_the_valence_band_top_percent": {"F 2p": 99, "the rest": 1}, "shares_within_0.3_eV_of_the_conduction_band_bottom_percent": {"F 2p": 2, "B 2p": 1, "the rest": 97}, "shares_of_the_highest_filled_state_percent": {"F 2p": 99, "the rest": 1}, "shares_of_the_lowest_empty_state_percent": {"F 2p": 1, "the rest": 99}}, "ground_state": {"method": "r²SCAN", "program": "our DFT code", "energy_above_hull_meV_per_atom": 16, "magnetic_order": "none"}, "notes_on_the_results": {"notes": ["The rest of the states lies in shells that aren't named, such as most elements' outer s, or in no orbital, as between the atoms. At the conduction-band bottom it is so large that the named shells are a poor description. Most metals' empty p shells aren't projected on, so their neighbours' counts and shares take in part of that weight."]}, "run_times": {"this_property": ["Our DFT code, r²SCAN single point with density of states (14 atoms, 144 k-points, 1,296-point k-mesh for the density of states): 18 s on 16 vCPUs (AMD EPYC)."]}}